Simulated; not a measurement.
{"formula": "VCrPd", "space_group": "P4/nmm", "property": "Bader charges", "method": {"name": "r²SCAN, with Bader's analysis of the density", "program": "our DFT code", "known_error": "In our tests on over 100 crystals, our DFT code's and VASP's mean charges of an element differed by 0.01 e in the median, and by about 0.3 e at most, in perchlorates, where our DFT code's match a calculation with all the electrons."}, "notes": ["A Bader charge is not an oxidation state: in a salt it's usually smaller, and in an alloy it also counts how the atoms share the space.", "Our own script averages the atoms' charges, and gives any maximum of the density on a bond between two like atoms of a non-metal or metalloid to those atoms.", "Electrons between the atoms, as in an electride, count as an atom's unless the density has a maximum there.", "The remaining notes are on the crystal's structure and ground state.", "r²SCAN puts the magnetic metals Cr, Fe and Co too low in energy beside many of their compounds, so one that has been made can seem unstable, most of all where that element is among its competing phases.", "r²SCAN can give a metal moments that are too large, or that the real one lacks, and can choose the wrong order."], "values": {"mean_charges_e": {"V": 0.8, "Cr": -0.12, "Pd": -0.68}, "mean_basin_volumes_Å3": {"V": 10.9, "Cr": 13.5, "Pd": 17.3}}, "structure": {"origin_choice": 2, "cell": {"a": 2.975, "c": 9.434}, "sites": [["V", "2c", 0.25, 0.25, 0.2392], ["Cr", "2c", 0.25, 0.25, 0.9232], ["Pd", "2c", 0.25, 0.25, 0.6034]], "relaxed_in": "r²SCAN", "starting_structure": "a calculated one from the Alexandria database"}, "ground_state": {"method": "r²SCAN", "program": "our DFT code", "energy_above_hull_meV_per_atom": 66, "magnetic_order": "antiferromagnetic"}, "run_times": {"this_property": ["Our DFT code, r²SCAN single point with Bader charges (6 atoms, 1,152 k-points, spin-polarised): 1.7 min on 4 vCPUs (AMD EPYC)."]}}